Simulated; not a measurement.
{"formula": "BiRhSe", "space_group": "P2_13", "property": "self-trapping of a carrier as a small polaron", "of": {"carrier": "electron"}, "method": {"name": "r²SCAN supercell at one k-point, searched from several distortions in PBEsol, with the carrier's self-interaction avoided by taking its energy from an orbital of the distorted, neutral cell and its forces from a run with a twentieth of it", "program": "VASP 6.6.1, with our DFT code for the permittivities", "known_error": "In 34 cases in oxides and halides, of which only three were free holes, it agreed with measurement on whether a carrier traps itself."}, "notes": ["A starting distortion around a single atom was calculated for Rh and Bi, and for no other element.", "The values leave out spin–orbit coupling.", "The remaining notes are on the crystal's structure and ground state.", "The ground state's two gaps alone don't show whether spin–orbit coupling has inverted the bands.", "Without spin–orbit coupling, the gap in r²SCAN of a compound of Pb, Bi or Po can be far wider than the real one, as it is in PbTe and Bi₂Te₃.", "With spin–orbit coupling a gap in r²SCAN is usually too narrow, unless the bands are inverted, so it needn't be nearer the real one than the gap without."], "structure": {"cell": {"a": 6.34}, "sites": [["Bi", "4a", 0.3709, 0.3709, 0.3709], ["Rh", "4a", 0.0127, 0.0127, 0.0127], ["Se", "4a", 0.6219, 0.6219, 0.6219]], "relaxed_in": "r²SCAN", "starting_structure": "a calculated one from the Materials Project"}, "values": {"trapping_energy_eV": 0.0}, "ground_state": {"method": "r²SCAN", "program": "our DFT code", "energy_above_hull_meV_per_atom": 0, "magnetic_order": "none"}, "notes_on_the_results": {"notes": ["The supercell has 48 atoms, and its images lie 11.0 Å apart. In that cell, at one k-point, VASP relaxed four starting distortions with PBEsol, in which none bound the electron, and then the likeliest of them with r²SCAN. In r²SCAN, at that k-point, the undistorted cell's lowest empty orbital is 75% on Rh, 14% on Se and 11% on Bi, counting only what lies within spheres about the atoms, which would miss much of it if it is s-like.", "No self-trapped electron was found. From the likeliest starting structure it spread through the cell in both functionals, even when the forces that it exerts on the atoms were artificially increased. So the trapping energy is given as 0. A large polaron, wider than the cell, isn't ruled out."]}, "run_times": {"this_property": ["Our DFT code, r²SCAN DFPT Γ-point phonons, permittivity and Born charges with their ground state (12 atoms, 250 k-points, 360-point k-mesh for the field's response in a reduced basis): 33 min on 16 vCPUs (Intel Xeon)."]}}